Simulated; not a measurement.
{"formula": "K2LiAlH6", "space_group": "R-3m", "property": "point defect", "of": {"defect": "interstitial Li"}, "method": {"name": "r²SCAN supercell at one k-point, searched from several starting structures in PBEsol, corrected for its size, and set against HSE06's band edges", "program": "VASP 6.6.1, with our DFT code for the band edges and the permittivity, and pydefect 0.10.1 for the correction"}, "notes": ["Charges from +1 to −1 were calculated, in a supercell of 60 atoms whose images lie 9.6 Å apart. There, at one mean-value k-point, away from Γ, VASP relaxed seven defect structures with PBEsol, and then, with r²SCAN, the best at each charge that the defect held. A relaxation stops, often at its first step in the second functional, once it is predicted to gain under 4 meV more in the first or 8 meV in the second, and that gain is counted. One that runs out of steps may have up to 50 meV left. The size correction (after Kumagai and Oba) uses a static permittivity of 7.5 to 8.3 by axis.", "Only its likeliest places were calculated, so a lower one may have been missed. Only the nearest neighbours are listed, so longer bonds may be left out. HSE06 often makes so wide a gap too narrow, by a few tenths of an eV or, in the widest, by over 2 eV, so levels may lie further from one edge or both than is given, and one just inside the true gap may be missed. The edges' error also passes into the formation energies of charged states, and of those with a shallow or localised carrier.", "The remaining notes are on the crystal's structure and ground state.", "The gap in r²SCAN is typically 20 to 30% too narrow, by our tests."], "caution": "Some of these results are doubtful; see the notes after them.", "structure": {"cell": {"a": 5.564, "c": 27.142}, "sites": [["K", "6c", 0, 0, 0.127], ["K", "6c", 0, 0, 0.2863], ["Li", "6c", 0, 0, 0.4075], ["Al", "3a", 0, 0, 0], ["Al", "3b", 0, 0, 0.5], ["H", "18h", 0.1445, 0.8555, 0.4608], ["H", "18h", 0.1512, 0.8488, 0.0372]], "relaxed_in": "r²SCAN", "starting_structure": "a calculated one from the Materials Project"}, "values": {"host_band_gap_eV": 3.69, "stable_charges": [1, 0], "transition_levels": [{"charges": "+1/0", "above_valence_band_eV": 3.59, "below_conduction_band_eV": 0.1, "kind": "shallow donor"}], "formation_energy_with_fermi_level_at_valence_band_top_eV": {"+1": -1.01, "0": 2.58}, "formation_energy_with_fermi_level_in_mid_gap_eV": 0.84, "growth_for_these_energies": {"chemical_potentials_from_elements_at_0_K_eV": {"Li": -0.41}, "in_equilibrium_with": ["solid LiH from the Materials Project", "solid K₂Al₃ (structure by analogy)", "solid KH from the Materials Project"]}}, "ground_state": {"method": "r²SCAN", "program": "our DFT code", "energy_above_hull_meV_per_atom": 0, "magnetic_order": "none"}, "notes_on_the_results": {"notes": ["Aligned by the mean electrostatic potential, HSE06's valence-band top lies 0.38 eV below r²SCAN's, and its conduction-band bottom 0.06 eV above r²SCAN's, whose gap is 3.25 eV with the supercell's settings. Unless it is said below, a deep level stays put while those edges move, so its depth changes by that edge's shift.", "The level (+1/0) is shallow: no deeper state of its electron was found by a search that began in PBEsol, and a hydrogen-like model with a calculated band mass of 0.45 free-electron masses binds it by roughly 0.1 eV.", "At a charge of +1, it has 3 H at 1.73 Å.", "By these energies the crystal can't form from H₂ at 1000 K and 1 bar (−0.71 eV for H), so the growth that needs the least of that gas is taken, whether or not it is the best. From its element at 0 K, whatever else that would form, it costs 0.41 eV less.", "With the Fermi level at the valence-band top, the formation energy is 7.54 eV at a charge of −1. By these runs that charge is never stable, and in a larger cell the defect may not keep it.", "With the Fermi level less than 1.01 eV above the valence-band top its energy is below zero, so it would form until it had pushed the Fermi level back."], "on_the_method": {"known_error": "This sort of defect wasn't checked systematically, but donors' levels deeper than 0.1 eV were 0.4 eV from measured ones on average, and anion vacancies' 0.6 eV; formation energies were 0.5 eV off for Schottky and Frenkel pairs, nearly all in halides, and a like calculation of neutral oxygen vacancies was 0.8 eV off."}}, "run_times": {"this_property": ["Our DFT code, r²SCAN single point (20 atoms, 32 k-points): 5 s on 4 vCPUs (AMD EPYC).", "Our DFT code, HSE06 single point with band energies (20 atoms, 25 k-points, bands at 1 k-point): 47 s on 16 vCPUs (AMD EPYC).", "Our DFT code, r²SCAN single point with band energies (20 atoms, 108 k-points, bands at 4 k-points): 7 s on 4 vCPUs (AMD EPYC).", "Our DFT code, r²SCAN DFPT Γ-point phonons, permittivity and Born charges with their ground state (20 atoms, 32 k-points, further k-points of its own for the field's response): 18 s on 16 vCPUs (AMD EPYC).", "pydefect, finite-size charge corrections, 7 runs: 3 s each on 4 vCPUs (AMD EPYC), summing to 21 s.", "Its runs, timed or not, include those on the perfect crystal, and any on an element, but not those behind its hull of competing phases."]}}